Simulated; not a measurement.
{"formula": "Hf2AuSb3", "space_group": "P-4m2", "property": "orbital make-up of the electronic states", "method": {"name": "r²SCAN, with Löwdin's projections of the states", "program": "our DFT code", "known_error": "In our tests on 61 crystals, our DFT code and VASP agreed within 0.05 eV on a centre and 1 point on a share nine times in ten, but another choice of orbitals often changes a share by 10 to 60% of itself, and typically moves a centre by 0.1 eV, or by 0.3 for an early metal's d and 0.7 for a metal's p."}, "notes": ["Our DFT code projects the states on free atoms' orbitals, made orthogonal by Löwdin's method, and our own script averages over energy, so counts and shares are approximate.", "A shell's centre is the mean energy of the middle 80% of its filled states, over all its element's atoms, and its marks are the means around their 10% and 90% points. Its count includes its share of the bonds, so a formally empty shell has one too.", "Energies are from the Fermi level, and states are counted down to −12 eV, or −17 for Hf 5d, Sb 5s and Sb 5p. A shell may have gaps between its marks, so its centre is a mean and needn't be a level. Weight in a distant band can pull a mark far out, and the centre too.", "Densities of states are of both spins, and are converged to about 5%, except beside narrow peaks and in dips. Those at the Fermi level are averaged over about 0.1 eV, so beside a steep edge they take in its tail.", "The rest of the states lies in shells that aren't named, such as most elements' outer s, or in no orbital, as between the atoms. Most metals' empty p shells aren't projected on, so their neighbours' counts and shares take in part of that weight.", "These states are calculated without spin–orbit coupling, which would split Au 5d, Hf 5d and Sb 5p."], "values": {"filled_shells": {"Hf 5d": {"electrons_per_atom": 3.1, "centre_eV": -2.46, "lower_mark_eV": -7.5, "upper_mark_eV": -0.4}, "Au 5d": {"electrons_per_atom": 9.6, "centre_eV": -5.2, "lower_mark_eV": -6.2, "upper_mark_eV": -3.4}, "Sb 5s": {"electrons_per_atom": 1.6, "centre_eV": -9.51, "lower_mark_eV": -11.1, "upper_mark_eV": -5.1}, "Sb 5p": {"electrons_per_atom": 3.6, "centre_eV": -2.97, "lower_mark_eV": -6.3, "upper_mark_eV": -0.9}}, "states_at_the_fermi_level_per_eV_per_atom": 0.47, "mean_states_per_eV_per_atom_in_ranges_from_the_fermi_level": {"−1.5 to 0 eV": 0.61, "−0.3 to 0 eV": 0.43, "0 to 0.3 eV": 0.45, "0 to 1.5 eV": 0.4}, "shares_at_the_fermi_level_percent": {"Hf 5d": 55, "Sb 5p": 27, "Au 5d": 4, "Sb 5s": 1, "the rest": 13}, "states_at_the_fermi_level_per_eV_per_atom_of_its_element": {"Hf 5d": 0.77, "Au 5d": 0.11, "Sb 5s": 0.012, "Sb 5p": 0.26}}, "structure": {"cell": {"a": 3.983, "c": 8.576}, "sites": [["Hf", "2g", 0, 0.5, 0.2681], ["Au", "1a", 0, 0, 0], ["Sb", "1b", 0.5, 0.5, 0], ["Sb", "2g", 0, 0.5, 0.6232]], "relaxed_in": "r²SCAN", "starting_structure": "a calculated one, made by putting other elements into a structure from the Materials Project or the Crystallography Open Database and relaxing it with the learned potential PET-OMat"}, "ground_state": {"method": "r²SCAN", "program": "our DFT code", "energy_above_hull_meV_per_atom": 29, "magnetic_order": "none"}, "notes_on_the_results": {"notes": ["Within 1.5 eV of the Fermi level the density of states, per eV and atom and averaged over about 0.1 eV, is highest (0.90) at the lower end of that range. Within 1.5 eV of the Fermi level it is lowest (0.20) at +1.05 eV."]}, "run_times": {"this_property": ["Our DFT code, r²SCAN single point with density of states (6 atoms, 324 k-points, 2,312-point k-mesh for the density of states): 69 s on 4 vCPUs (AMD EPYC)."]}}